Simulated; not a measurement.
{"material": "amorphous SiO₂/largely crystalline HfO₂ with an oxide layer of 50% Li and 50% Lu", "family": "dipole layers between amorphous silica and largely crystalline hafnia", "design": {"dopant": "Li", "codopant": "Lu", "share": 50}, "added_cations_1e14_per_cm2": {"Li": 3.63, "Lu": 3.63}, "method": "Learned potentials made this structure. NEP89 quenched the two films, and PET-MAD relaxed them, and then, with every mass set to 25 u, melted the middle of the stack at 5000 K, held it at 3200 K for 4.5 ps, cooled it to 1400 K in 9 ps and then to 100 K, and relaxed it. r²SCAN at 500 eV (PAW, Γ point, dipole correction) then relaxed it for up to 12 steps, towards 0.12 eV/Å. Atoms tagged 0 stayed where the potentials put them, and those tagged 2 moved as one body. The undoped stacks' and crystalline oxides' values were calculated beforehand in the DFT code, with the same PAW files. A threshold shift is the vacuum step of a blank, which is the same stack with a layer of HfO₂, less this stack's.", "check_against_measurements": "This method missed its check: for six elements, differences between mean shifts were 0.32 V off, where 0.25 was allowed and predicting no change gives 0.44. That supports a large change's direction, and not its size. The other quantities are unchecked. No measured shift was compared for Li. No measured shift was compared for Lu.", "limits": "There is no silicon channel, gate metal or fixed charge, and the layer was put at the interface by hand. The potentials have no explicit long-range electrostatics. PET-MAD's energies favour large dipoles more than r²SCAN's do, so it probably exaggerates differences between layers. The slab's free faces can set its gap. The melt's height is fixed by an assumed volume for each oxide, which the added thickness mostly repeats.", "note": "This is one small glass. Its step scatters from glass to glass by 0.6 to 1.2 V, depending on the layer, so only the mean of many is a prediction. A state's shares are as the DFT code divides it among the atoms, and another division would give other shares.", "zero_of_the_shifts": "The blank only adds HfO₂ to HfO₂, which should shift nothing, yet its vacuum step lies 0.26 ± 0.05 V from that of the stack with no layer, for an unknown cause. So the zero of these shifts is unsure by about that much, and those from the blank were mostly more negative than the measured ones.", "threshold_shift_of_all_cells_V": {"mean": -0.632, "standard_error": 0.084, "cells": 128, "mean_from_the_stack_with_no_layer": -0.367}, "r2SCAN": {"vacuum_step_hafnia_less_silica_eV": -2.507, "slab_gap_eV": 3.383, "highest_filled_state_shares": {"O": 0.9, "Si": 0.03, "Hf": 0.0, "Lu": 0.07, "Li": 0.0}, "lowest_empty_state_shares": {"O": 0.43, "Si": 0.02, "Hf": 0.54, "Lu": 0.0, "Li": 0.01}, "threshold_shift_V": 1.481, "largest_force_left_eV_per_angstrom": 0.099, "dopants": {"Li": {"effective_coordination_number": 3.39, "oxygen_bond_angstrom": 2.015, "share_of_its_oxygens_on_Si": 0.67, "share_of_its_oxygens_on_Hf": 0.47}, "Lu": {"effective_coordination_number": 4.78, "oxygen_bond_angstrom": 2.181, "share_of_its_oxygens_on_Si": 0.59, "share_of_its_oxygens_on_Hf": 0.47}}, "Si_O_Si_bridges": 41, "oxygens_on_one_Si": 14, "O_O_bonds": 0}, "structure_from_the_learned_potentials": {"cell_angstrom": [10.5, 10.5, 28.0], "elements": "O Si O Si O O O O O O Si O Si O O O O Si O Si O O O Si O O Si O O O O Si Si Si O O Si O Si O O O O O O O Si Si Si O Si O Si Si O Si O O O O Si O Si Si O O O O O O Si O O Hf O O O O O O O Hf O O Hf O O Hf Hf Hf Hf O O O O O Hf O O O O O Hf O Hf Hf Hf O Hf O Hf Hf O O O Hf O Hf Hf O O O O Hf O O O O O O Hf O O Hf O O Hf O O Hf Hf O O O O O O Lu O Li Lu Li Lu Li O O O Lu Li O", "tags": "1000110001011011010110111001100111110001110011100010011110000100000001001121121222111222111222112121122121211221121121122122122221122211211222111111111111111111", "positions_angstrom": [[1.048, 3.55, 9.92], [8.499, 0.38, 6.31], [6.005, 5.307, 7.902], [9.253, 5.872, 6.845], [8.375, 2.77, 11.932], [7.032, 3.932, 9.814], [2.183, 1.842, 8.091], [8.112, 10.235, 7.753], [0.698, 2.908, 6.17], [6.309, 8.942, 9.2], [9.8, 2.844, 7.018], [9.984, 5.766, 10.238], [0.993, 2.038, 9.222], [5.594, 0.103, 7.284], [5.466, 6.822, 13.756], [9.502, 10.284, 11.54], [1.512, 9.627, 7.759], [6.686, 8.335, 10.658], [10.091, 1.973, 8.354], [9.422, 7.189, 9.659], [4.444, 4.028, 9.733], [7.318, 10.379, 5.298], [6.799, 0.972, 9.623], [4.362, 3.814, 11.338], [6.71, 9.421, 11.836], [7.854, 5.862, 6.013], [1.434, 7.113, 5.996], [0.592, 4.467, 12.362], [2.888, 8.325, 9.7], [1.994, 0.681, 5.73], [9.397, 4.352, 7.384], [2.3, 7.731, 11.086], [0.267, 9.805, 10.732], [9.089, 7.607, 15.788], [1.85, 6.199, 10.822], [5.668, 7.114, 11.059], [5.011, 2.874, 6.095], [5.503, 6.865, 5.795], [4.252, 7.87, 5.803], [8.126, 7.573, 10.524], [3.432, 7.745, 12.272], [0.992, 0.682, 10.155], [9.069, 6.907, 8.109], [4.816, 9.271, 5.087], [10.426, 8.501, 9.749], [4.161, 5.241, 12.123], [7.307, 3.879, 11.435], [2.5, 8.381, 8.151], [2.096, 2.129, 6.486], [8.59, 2.023, 6.288], [4.736, 6.74, 12.31], [5.71, 4.23, 5.514], [5.738, 3.947, 8.778], [0.76, 4.925, 10.828], [7.7, 5.184, 12.309], [6.943, 9.996, 15.971], [7.965, 8.782, 15.533], [1.685, 7.072, 7.615], [0.053, 6.23, 5.877], [9.991, 10.393, 6.004], [1.025, 9.971, 6.229], [5.813, 3.319, 11.978], [6.66, 10.376, 8.466], [6.28, 5.552, 6.301], [3.852, 8.416, 7.27], [5.303, 1.534, 5.213], [3.381, 3.003, 6.061], [5.571, 2.79, 7.64], [1.128, 8.597, 5.401], [8.836, 6.416, 14.756], [5.718, 0.02, 5.661], [2.946, 6.941, 5.31], [2.606, 4.61, 17.289], [9.602, 1.402, 18.628], [6.305, 9.135, 21.093], [2.999, 8.988, 15.058], [7.757, 0.788, 15.415], [6.303, 3.888, 21.094], [0.072, 8.286, 15.581], [8.056, 3.562, 22.905], [8.055, 8.813, 22.906], [4.553, 5.002, 21.388], [0.95, 10.263, 19.339], [0.958, 2.296, 18.58], [9.901, 5.896, 18.571], [9.804, 9.136, 21.09], [1.062, 1.12, 22.853], [8.054, 10.251, 21.38], [0.892, 3.395, 16.723], [2.697, 1.156, 18.751], [7.526, 2.616, 16.325], [9.807, 1.161, 20.899], [4.556, 1.12, 22.852], [2.801, 3.889, 21.095], [6.201, 4.192, 17.202], [2.731, 2.096, 16.581], [4.556, 10.25, 21.381], [4.405, 10.425, 19.31], [1.052, 3.56, 22.913], [6.595, 10.114, 17.53], [5.491, 9.706, 15.258], [6.304, 6.412, 20.903], [2.804, 7.666, 22.485], [8.132, 5.212, 19.198], [2.804, 2.413, 22.48], [6.307, 5.736, 18.473], [9.805, 2.415, 22.481], [6.019, 7.057, 17.154], [4.278, 3.513, 16.776], [1.05, 8.813, 22.907], [1.054, 5.0, 21.388], [9.906, 9.015, 18.785], [9.542, 2.419, 16.821], [2.807, 1.166, 20.893], [8.413, 10.227, 19.335], [1.78, 8.592, 16.592], [4.55, 3.56, 22.909], [2.671, 6.095, 18.667], [3.787, 0.461, 15.606], [9.807, 3.885, 21.094], [8.047, 1.123, 22.85], [4.48, 5.351, 19.189], [1.06, 6.372, 22.857], [1.053, 10.252, 21.38], [0.942, 7.547, 18.427], [2.809, 6.416, 20.901], [2.803, 9.14, 21.098], [9.804, 6.412, 20.903], [8.056, 6.372, 22.858], [1.065, 5.072, 19.326], [5.935, 1.095, 18.711], [6.302, 1.162, 20.894], [4.556, 8.81, 22.906], [6.305, 7.664, 22.485], [3.161, 7.242, 17.05], [10.283, 5.036, 16.929], [9.805, 7.668, 22.482], [10.034, 10.292, 17.321], [4.324, 2.409, 18.687], [6.302, 2.415, 22.478], [8.056, 5.002, 21.385], [4.554, 6.369, 22.862], [2.686, 10.236, 17.249], [4.134, 3.827, 14.84], [0.662, 3.38, 14.784], [9.006, 7.474, 17.513], [1.378, 8.98, 11.7], [2.469, 3.082, 13.65], [7.648, 3.67, 14.758], [7.446, 6.783, 13.304], [7.709, 0.756, 11.443], [9.496, 10.431, 15.518], [4.806, 7.672, 15.566], [2.592, 9.646, 13.184], [5.445, 1.737, 16.453], [3.18, 2.865, 11.737], [2.942, 0.996, 13.99], [9.316, 4.452, 13.657], [5.893, 4.182, 13.896], [7.692, 2.154, 18.48]]}, "structure_after_r2SCAN": {"cell_angstrom": [10.5, 10.5, 28.0], "elements": "O Si O Si O O O O O O Si O Si O O O O Si O Si O O O Si O O Si O O O O Si Si Si O O Si O Si O O O O O O O Si Si Si O Si O Si Si O Si O O O O Si O Si Si O O O O O O Si O O Hf O O O O O O O Hf O O Hf O O Hf Hf Hf Hf O O O O O Hf O O O O O Hf O Hf Hf Hf O Hf O Hf Hf O O O Hf O Hf Hf O O O O Hf O O O O O O Hf O O Hf O O Hf O O Hf Hf O O O O O O Lu O Li Lu Li Lu Li O O O Lu Li O", "tags": "1000110001011011010110111001100111110001110011100010011110000100000001001121121222111222111222112121122121211221121121122122122221122211211222111111111111111111", "positions_angstrom": [[0.989, 3.516, 9.921], [8.499, 0.38, 6.31], [6.005, 5.307, 7.902], [9.253, 5.872, 6.845], [8.25, 2.663, 11.971], [7.019, 3.83, 9.779], [2.183, 1.842, 8.091], [8.112, 10.235, 7.753], [0.698, 2.908, 6.17], [6.277, 8.914, 9.151], [9.8, 2.844, 7.018], [9.874, 5.729, 10.268], [0.979, 2.002, 9.215], [5.594, 0.103, 7.284], [5.314, 6.592, 13.646], [9.437, 10.24, 11.623], [1.512, 9.627, 7.759], [6.566, 8.238, 10.59], [10.091, 1.973, 8.354], [9.329, 7.152, 9.671], [4.406, 3.995, 9.679], [7.318, 10.379, 5.298], [6.777, 0.913, 9.678], [4.24, 3.656, 11.247], [6.556, 9.268, 11.82], [7.854, 5.862, 6.013], [1.434, 7.113, 5.996], [0.475, 4.38, 12.353], [2.848, 8.284, 9.706], [1.994, 0.681, 5.73], [9.397, 4.352, 7.384], [2.195, 7.655, 11.038], [0.165, 9.772, 10.736], [8.606, 7.436, 15.514], [1.746, 6.129, 10.786], [5.531, 7.003, 10.947], [5.011, 2.874, 6.095], [5.503, 6.865, 5.795], [4.252, 7.87, 5.803], [8.011, 7.488, 10.52], [3.327, 7.612, 12.225], [0.908, 0.638, 10.153], [9.069, 6.907, 8.109], [4.816, 9.271, 5.087], [10.293, 8.489, 9.754], [4.032, 5.078, 12.039], [7.172, 3.731, 11.392], [2.5, 8.381, 8.151], [2.096, 2.129, 6.486], [8.59, 2.023, 6.288], [4.606, 6.58, 12.188], [5.71, 4.23, 5.514], [5.738, 3.947, 8.778], [0.648, 4.871, 10.816], [7.522, 5.063, 12.199], [6.443, 9.784, 15.617], [7.462, 8.565, 15.189], [1.685, 7.072, 7.615], [0.053, 6.23, 5.877], [9.991, 10.393, 6.004], [1.025, 9.971, 6.229], [5.681, 3.14, 11.887], [6.66, 10.376, 8.466], [6.28, 5.552, 6.301], [3.852, 8.416, 7.27], [5.303, 1.534, 5.213], [3.381, 3.003, 6.061], [5.571, 2.79, 7.64], [1.128, 8.597, 5.401], [8.485, 6.226, 14.51], [5.718, 0.02, 5.661], [2.946, 6.941, 5.31], [1.981, 4.273, 17.055], [8.939, 1.132, 18.422], [5.676, 8.725, 20.803], [2.575, 8.698, 14.806], [7.233, 0.6, 15.087], [5.673, 3.478, 20.804], [-0.44, 8.18, 15.372], [7.426, 3.152, 22.615], [7.425, 8.404, 22.616], [3.923, 4.593, 21.098], [0.366, 9.882, 19.047], [0.355, 1.933, 18.353], [9.312, 5.593, 18.226], [9.174, 8.727, 20.8], [0.432, 0.71, 22.563], [7.424, 9.841, 21.09], [0.325, 3.042, 16.515], [2.082, 0.793, 18.477], [6.939, 2.398, 16.102], [9.177, 0.752, 20.609], [3.926, 0.71, 22.562], [2.172, 3.48, 20.805], [5.61, 3.921, 16.972], [2.171, 1.763, 16.402], [3.926, 9.84, 21.091], [3.809, 10.021, 19.016], [0.423, 3.15, 22.623], [6.073, 9.82, 17.175], [4.996, 9.481, 14.915], [5.675, 6.003, 20.613], [2.174, 7.256, 22.194], [7.551, 4.887, 18.901], [2.174, 2.003, 22.19], [5.709, 5.443, 18.27], [9.175, 2.006, 22.191], [5.53, 6.822, 17.006], [3.693, 3.226, 16.626], [0.42, 8.403, 22.617], [0.424, 4.591, 21.097], [9.308, 8.741, 18.427], [8.906, 2.249, 16.683], [2.177, 0.756, 20.602], [7.78, 9.867, 19.071], [1.342, 8.224, 16.277], [3.92, 3.15, 22.618], [2.049, 5.768, 18.391], [3.279, 0.19, 15.391], [9.178, 3.475, 20.804], [7.418, 0.713, 22.56], [3.856, 4.974, 18.896], [0.431, 5.963, 22.566], [0.423, 9.843, 21.089], [0.38, 7.219, 18.105], [2.179, 6.006, 20.61], [2.173, 8.731, 20.808], [9.174, 6.002, 20.613], [7.426, 5.962, 22.568], [0.427, 4.736, 19.039], [5.336, 0.715, 18.421], [5.673, 0.753, 20.604], [3.926, 8.4, 22.616], [5.676, 7.254, 22.195], [2.682, 6.849, 16.763], [9.766, 4.762, 16.592], [9.175, 7.258, 22.192], [9.315, 10.126, 17.074], [3.732, 2.033, 18.478], [5.673, 2.005, 22.188], [7.426, 4.592, 21.095], [3.925, 5.96, 22.572], [2.098, 9.886, 16.979], [3.608, 3.611, 14.701], [0.164, 2.907, 14.584], [8.451, 7.215, 17.192], [1.278, 8.894, 11.657], [2.029, 2.896, 13.395], [7.212, 3.528, 14.625], [7.257, 6.664, 13.068], [7.565, 0.616, 11.545], [9.019, 10.238, 15.204], [4.399, 7.414, 15.353], [2.475, 9.486, 12.989], [4.869, 1.45, 16.241], [3.06, 2.689, 11.604], [2.532, 0.787, 13.774], [9.017, 4.23, 13.6], [5.488, 4.161, 13.791], [7.033, 1.851, 18.283]]}, "run_times": ["melt and quench of 2 cells with the learned potential PET-MAD, 64 runs (160 atoms): 1,886 to 5,383 s each on 4 vCPUs (AMD EPYC, Intel Xeon).", "r²SCAN relaxation, 128 runs (160 atoms): 102 to 1,441 s each on 16 vCPUs (AMD EPYC, Intel Xeon).", "HSE06 single point, 4 runs (160 atoms): 375 to 519 s each on 16 vCPUs (AMD EPYC)."]}